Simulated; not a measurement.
{"formula": "K2NaCo(NO2)6", "space_group": "Fm-3", "property": "spin–orbit splittings at the band edges", "method": {"name": "r²SCAN with spin–orbit coupling", "program": "dft", "known_error": "In our tests on 11 semiconductors with no atom heavier than tellurium, r²SCAN's split-off energies were typically 5% under the measured ones (in Carrier and Wei, arXiv:cond-mat/0403409), while its gaps are usually too narrow, and its spin splittings have had only one test against measurement (Sakano et al., arXiv:1205.3005)."}, "notes": ["The bands, and so the gap, were made self-consistent with spin–orbit coupling, with no atom moved.", "The crystal has an inversion, which with time reversal keeps every level twofold, so no band's spins are split.", "Coordinates of k are in the reciprocal axes of the conventional cell.", "The remaining notes are on the crystal's structure and ground state.", "In a compound of low-spin Fe, Co or Ni without moments, the gap in r²SCAN+U can be too wide as well as too narrow."], "values": {"r²SCAN_gap_without_the_coupling_eV": 2.94, "r²SCAN_gap_with_the_coupling_eV": 2.94, "valence_top_at": "near k = (0.5, 0.42, 0)", "conduction_bottom_at": "X", "valence_spin_splitting_meV": 0, "valence_spin_splitting_coefficient_α_eV_Å": 0, "conduction_spin_splitting_meV": 0, "conduction_spin_splitting_coefficient_α_eV_Å": 0}, "structure": {"cell": {"a": 10.186}, "sites": [["K", "8c", 0.25, 0.25, 0.25], ["Na", "4a", 0, 0, 0], ["Co", "4b", 0.5, 0.5, 0.5], ["N", "24e", 0.3084, 0, 0], ["O", "48h", 0, 0.1047, 0.2474]], "relaxed_in": "r²SCAN+U (U = 2.3 eV on Co)", "starting_structure": "a calculated one from the Materials Cloud three-dimensional crystals database, as copied in the data set Massive Atomic Diversity"}, "ground_state": {"method": "r²SCAN+U", "program": "dft", "energy_above_hull_meV_per_atom": 99, "magnetic_order": "none"}, "notes_on_the_results": {"notes": ["Without the coupling, neither edge is a threefold level that lies clear of the other bands, so no split-off energy is given."]}, "run_times": {"this_property": ["r²SCAN single point, 2 runs (22 atoms): 9 s (4×4×4 k-mesh) and 11 s (5×5×5 k-mesh) on 4 vCPUs (AMD EPYC).", "r²SCAN single point with band energies, 3 runs (22 atoms, 4×4×4 k-mesh): from 14 s (bands at 15 k-points) to 18 s (bands at 29 k-points) on 4 vCPUs, summing to 47 s.", "r²SCAN+SOC single point with band energies (22 atoms, 4×4×4 k-mesh, with a search for the band edges over many further k-points): 11 s on 16 vCPUs (AMD EPYC).", "Together these used 7.4 vCPU-minutes."]}}